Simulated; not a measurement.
{"formula": "K2UGeO6", "space_group": "P4_2/m", "property": "refractive index and optical absorption", "method": {"name": "r²SCAN by independent particles, moved to HSE06's gap, without excitons, local fields, phonons or spin–orbit coupling", "program": "dft", "known_error": "In our tests on 54 crystals with direct gaps over 1.2 eV, it missed the refractive index measured below the gap by 3% on average, while Abbe numbers were about a quarter too high, and absorption near the edge was often only half the measured."}, "notes": ["The onsets share the error of HSE06's gap.", "The remaining notes are on the crystal's structure and ground state.", "Where empty 5f levels set the gap, that in r²SCAN can be far narrower than a hybrid functional's, and we haven't tested it against measurement.", "With spin–orbit coupling a gap in r²SCAN is usually too narrow, so it needn't be nearer the real one than the gap without."], "caution": "Some of these results are doubtful; see the notes after them.", "structure": {"cell": {"a": 5.772, "c": 9.747}, "sites": [["K", "2c", 0, 0.5, 0], ["K", "2e", 0, 0, 0.25], ["U", "2d", 0, 0.5, 0.5], ["Ge", "2f", 0.5, 0.5, 0.25], ["O", "4j", 0.2056, 0.1197, 0], ["O", "8k", 0.2657, 0.3852, 0.3447]], "relaxed_in": "r²SCAN", "starting_structure": "a calculated one from the Open Quantum Materials Database"}, "values": {"refractive_index_at_long_wavelengths": 1.76, "electronic_permittivity": 3.11, "refractive_index_at_589_nm": 1.79, "refractive_index_at_589_nm_by_polarisation": {"across c": 1.81, "along c": 1.75}, "birefringence_at_long_wavelengths": 0.063, "birefringence_at_589_nm": 0.061, "abbe_number": 36, "onset_of_direct_absorption_at_1_per_μm_eV": 4.47, "onset_above_band_gap_eV": 0.16, "onset_of_direct_absorption_at_10_per_μm_eV": 5.08, "direct_absorption_at_589_nm_per_μm": 0, "efficiency_of_an_ideal_solar_cell_0.5_μm_thick_by_direct_absorption_percent": 0.0}, "ground_state": {"method": "r²SCAN", "program": "dft", "energy_above_hull_meV_per_atom": 0, "magnetic_order": "none"}, "notes_on_the_results": {"notes": ["Every transition is moved up by 1.77 eV, which makes the least direct gap 4.34 eV, as in HSE06. The band gap in HSE06 is 4.31 eV, and without phonons nothing is absorbed between the two.", "The transition across r²SCAN's least direct gap, at Z, is forbidden or nearly so: its Kane energy 2|p|²/m is under 0.01 eV. No transition at that point up to 3.0 eV higher has a mean Kane energy of 1 eV.", "Some polarisation reaches 1 per μm at 4.46 eV, and each has done so by 4.63 eV. But they don't all reach it at once until 4.83 eV. By axis, it is first reached at 4.46 eV across c and 4.62 eV along c.", "Up to 11 eV, the mean ε₂, smoothed, has peaks of 2.7 at 5.5 eV, 1.5 at 7.1 eV, 3.6 at 9.1 eV and 3.0 at 10.6 eV.", "With an empty 5f shell, the real absorption can begin far under HSE06's gap. UO₃'s begins about 1 eV under it (Wei et al., Chem. Sci. 16, 6744, 2025), and uranyl salts absorb from 2.5 eV (Skrodzki et al., Sci. Rep. 8, 11629, 2018), though our HSE06 gives UO₂F₂ a gap of 5.0 eV. If p, d or f levels of uranium form a band edge, spin–orbit coupling mixes them, which can brighten a weak or forbidden transition, though not one that parity forbids, and can shrink the spread between polarisations. r²SCAN misplaces the f levels of uranium, so the transitions from or to them are unreliable.", "Spin–orbit coupling, which is left out, narrows the least direct gap by 0.27 eV, and may move the onsets by as much.", "A uranyl group also absorbs light from about 2.5 eV (Skrodzki et al., 2018, Sci. Rep. 8, 11629), by an excitation within the group, which a band gap leaves out."]}, "run_times": {"this_property": ["HSE06 single point (20 atoms, 32 k-points): 66 s on 16 vCPUs (AMD EPYC).", "r²SCAN single point with independent-particle optics, 2 runs (20 atoms, 75 k-points): 25 s (1 k-point for the optics, 58 empty bands) and 10 min (91 empty bands) on 4 vCPUs.", "Together these used 60 vCPU-minutes."]}}